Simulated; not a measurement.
{"formula": "Er2Rh3Ge5", "space_group": "C2/c", "property": "relaxed structure and formation energy", "method": {"name": "r²SCAN", "program": "our DFT code", "known_error": "On compounds of trivalent lanthanides with 4f in the core in our tests, it missed measured volumes by 1.5% and five formation enthalpies by 0.1 eV per atom on average. Its competing phases and elements may have used any of our builds. Put on one zero, their energies agreed within 0.13 meV per atom in nine of ten, but about one magnetic run in fifty ended in another state."}, "notes": ["DFT took every step of the relaxation. No distortion of lower symmetry was looked for, except any that an order of spins or orbitals brings, so the crystal may be unstable against one.", "The hull is built from a list of measured and predicted phases of these elements, in the same method. Most of those were relaxed by a learned potential and then loosely by DFT, which in a few left the potential's cell as it was.", "The states at the Fermi level are averaged over about 0.1 eV.", "A label such as Rh1 counts that element's sites, in the structure's order.", "The formation energy is relative to hcp Er (taken without spin, though weak 5d moments would lower that metal by about 20 meV per atom in r²SCAN with 4f frozen), fcc Rh and diamond Ge.", "Er is calculated as trivalent, with its 4f electrons held in the core, so their moment and levels are left out. Its PAW file is pslibrary's, regenerated with an added f projector that was set by agreement with VASP.", "Holding 4f in the core leaves false steps in formation energy from one lanthanide to the next. The energy above the hull mostly cancels these steps. A frozen 4f shell overstates the lanthanides' contraction."], "values": {"formation_energy_eV_per_atom": -0.815, "energy_above_hull_meV_per_atom": 9, "band_gap_eV": 0.0, "states_at_fermi_level_per_eV_per_atom": 0.44, "unenhanced_sommerfeld_coefficient_mJ_per_K2_per_mol_of_atoms": 1.03, "density_g_per_cm3": 9.58, "volume_Å3_per_atom": 17.45, "magnetic_order_without_4f_moments": "none", "dimensions_of_bonding": 3, "is_polar": false, "nearest_neighbours_Å": {"Rh–Ge": 2.38, "Er–Ge": 3.0}, "neighbours": {"Er": "10 Ge at 3.00 to 3.33 Å and 4 Rh (2 at 3.14, 1 at 3.23 and 1 at 3.29 Å)", "Rh1": "6 Ge at 2.47 to 2.70 Å and 2 Rh at 2.91 Å", "Rh2": "5 Ge at 2.38 to 2.51 Å, 4 Er (2 at 3.14, 1 at 3.23 and 1 at 3.29 Å) and 1 Rh at 3.23 Å", "Ge1": "4 Rh (2 at 2.45 and 2 at 2.48 Å), 3 Ge (2 at 2.93 and 1 at 3.21 Å) and 4 Er (2 at 3.05 and 2 at 3.31 Å)", "Ge2": "3 Rh (2 at 2.51 and 1 at 2.70 Å), 4 Ge (2 at 2.65 and 2 at 2.92 Å) and 4 Er (2 at 3.13 and 2 at 3.27 Å) [1 more Ge at 3.21 Å]", "Ge3": "3 Rh (2 at 2.41 and 1 at 2.49 Å), 4 Ge (2 at 2.65 and 2 at 2.92 Å) and 4 Er (2 at 3.13 and 2 at 3.33 Å)", "Ge4": "3 Rh (1 at 2.38, 1 at 2.47 and 1 at 2.54 Å), 2 Ge at 2.65 Å and 4 Er at 3.00 to 3.26 Å"}, "shortest_distances_of_other_pairs_Å": {"Er–Er": 3.97}, "lowest_mixture_of_other_formulas": [{"formula": "ErRh2Ge2", "space_group": "I4/mmm", "share_of_atoms": 0.5, "formation_energy_eV_per_atom": -0.941, "structure_is_from": "the Materials Project"}, {"formula": "ErRhGe2", "space_group": "Immm", "share_of_atoms": 0.4, "formation_energy_eV_per_atom": -0.883, "structure_is_by_analogy": true}, {"formula": "Ge", "share_of_atoms": 0.1}], "energy_above_that_mixture_meV_per_atom": 9}, "structure": {"cell": {"a": 11.292, "b": 12.035, "c": 5.828, "beta": 118.22}, "sites": [["Er", "8f", 0.2296, 0.1384, 0.2329], ["Rh", "4e", 0, 0.5021, 0.25], ["Rh", "8f", 0.0996, 0.1424, 0.6224], ["Ge", "4e", 0, 0.011, 0.25], ["Ge", "4e", 0, 0.2778, 0.25], ["Ge", "4e", 0, 0.7091, 0.25], ["Ge", "8f", 0.1684, 0.4042, 0.1679]], "relaxed_in": "r²SCAN", "before_relaxation": {"source": "a calculated one from the Materials Project", "space_group": "C2/c", "cell": {"a": 11.249, "b": 12.087, "c": 5.82, "beta": 118.04}, "sites": [["Er", "8f", 0.2298, 0.1394, 0.2347], ["Rh", "4e", 0, 0.5021, 0.25], ["Rh", "8f", 0.0975, 0.1423, 0.6241], ["Ge", "4e", 0, 0.0125, 0.25], ["Ge", "4e", 0, 0.2784, 0.25], ["Ge", "4e", 0, 0.7074, 0.25], ["Ge", "8f", 0.1696, 0.4049, 0.168]]}}, "notes_on_the_results": {"notes": ["Another structure of this formula, one built by analogy with a form of Ce₂Rh₃Ge₅, in space group Ibam, is level with the crystal, and has nearly the same volume.", "The relaxed crystal is itself among the listed phases, one from the Materials Project, and the Materials Project or the COD lists a sample in its space group.", "No lower state came from starting with parallel or opposed spins."]}, "run_times": {"relaxation_and_ground_state": ["The learned potential PET-OMat, first guess at the structure, which DFT may not use (20 atoms): 13 s on 4 vCPUs (AMD EPYC).", "Our DFT code, r²SCAN single point, 2 runs (20 atoms, 32 k-points, spin-polarised): 46 to 53 s each on 4 vCPUs.", "Our DFT code, r²SCAN single point, 23 runs: from 9 s (20 atoms, 96 k-points, light settings) to 77 s (40 atoms, 72 k-points, spin-polarised, light settings) on 16 vCPUs, summing to 12 min.", "Our DFT code, r²SCAN relaxation, 4 runs (20 atoms): from 14 s (45 k-points, 3 steps) to 63 s (288 k-points, 6 steps) on 16 vCPUs (AMD EPYC), summing to 2.6 min.", "Our DFT code, r²SCAN single point with band energies (20 atoms, 144 k-points, bands at 206 k-points): 41 s on 16 vCPUs (AMD EPYC).", "Together these used 4.3 vCPU-hours."]}}